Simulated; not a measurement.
{"series": "The open step along [11-2] between (111) terraces, on the (465) faces of fcc crystals", "what_changes": "the crystal", "about": "These values are gathered from the members' own records, and the series may have further members that aren't given here. A pair of members is compared in the methods that have both. The methods disagree on it if two put it in opposite orders, each by more than any stated margin, and it's otherwise too close to tell if one is within that margin. Signs are counted likewise. A percentage is null where the mean size is within the margin. Agreement between methods doesn't show that they're right.", "quantities": [{"quantity": "the step's energy, in meV/Å", "methods_and_checks": [{"for": ["Al"], "about": "Single points in VASP on PBEsol's structures, each stretched to the method's own bulk lattice, at 0 K and with no reconstruction. The slabs are about 24 Å thick, with 0.6 eV of smearing. The k-mesh is about 1.4 times as dense each way as our usual one. The method missed our check against 13 measured step energies: r²SCAN+rVV10 was within 20% on Cu, Ag, Pt and Pb, but far off on TiN(111) and Nb(110). Its dipoles were 28% and 76% under two measured ones."}, {"for": ["Cu", "Ir", "Ni", "Pt", "Rh"], "about": "Single points in VASP on PBEsol's structures, each stretched to the method's own bulk lattice, at 0 K and with no reconstruction. The slabs are about 18 Å thick, with 0.3 eV of smearing. The method missed our check against 13 measured step energies: r²SCAN+rVV10 was within 20% on Cu, Ag, Pt and Pb, but far off on TiN(111) and Nb(110). Its dipoles were 28% and 76% under two measured ones."}], "members": [{"member": "Al", "note": "The thinner slab moves PBEsol's dipole of -0.053 debye by 0.042, so the dipoles are only rough.", "r²SCAN+rVV10": 102.7, "PBEsol": 95.2, "RPBE": 76.7, "LDA": 93.0}, {"member": "Cu", "r²SCAN+rVV10": 146.1, "PBEsol": 140.8, "RPBE": 102.9, "LDA": 151.4}, {"member": "Ir", "r²SCAN+rVV10": 298.9, "PBEsol": 302.1, "RPBE": 243.7, "LDA": 312.4}, {"member": "Ni", "r²SCAN+rVV10": 208.7, "PBEsol": 201.5, "RPBE": 157.7, "LDA": 215.7}, {"member": "Pt", "note": "In r²SCAN+rVV10, spin lowers the thinner slab by 10 meV for each period of step, so that method's values, which are without spin, aren't of its lowest state. The other methods weren't tried with spin.", "r²SCAN+rVV10": 135.0, "PBEsol": 147.5, "RPBE": 96.3, "LDA": 158.2}, {"member": "Rh", "note": "In r²SCAN+rVV10, spin lowers the thinner slab by 21 meV for each period of step, so that method's values, which are without spin, aren't of its lowest state. The other methods weren't tried with spin.", "r²SCAN+rVV10": 229.2, "PBEsol": 235.3, "RPBE": 180.8, "LDA": 250.0}], "agreement": {"margin": 3.0, "all methods": {"on_each_member's_sign": {"agree": 6, "disagree": 0}, "on_each_pair's_order": {"agree": 14, "disagree": 1}}, "PBEsol against r²SCAN+rVV10": {"on_each_member's_sign": {"agree": 6, "disagree": 0}, "on_each_pair's_order": {"agree": 14, "disagree": 1}, "mean_difference": 0.3, "mean_absolute_difference_as_percent_of_the_mean_size": 3.7, "mean_absolute_difference_in_changes_between_members_as_percent_of_their_mean_size": 11.2}, "RPBE against r²SCAN+rVV10": {"on_each_member's_sign": {"agree": 6, "disagree": 0}, "on_each_pair's_order": {"agree": 15, "disagree": 0}, "mean_difference": -43.7, "mean_absolute_difference_as_percent_of_the_mean_size": 23.4, "mean_absolute_difference_in_changes_between_members_as_percent_of_their_mean_size": 14.2}, "LDA against r²SCAN+rVV10": {"on_each_member's_sign": {"agree": 6, "disagree": 0}, "on_each_pair's_order": {"agree": 14, "disagree": 1}, "mean_difference": 10.0, "mean_absolute_difference_as_percent_of_the_mean_size": 7.1, "mean_absolute_difference_in_changes_between_members_as_percent_of_their_mean_size": 16.4}}}, {"quantity": "the step's dipole, in debye for each period", "methods_and_checks": [{"for": ["Al"], "about": "Single points in VASP on PBEsol's structures, each stretched to the method's own bulk lattice, at 0 K and with no reconstruction. The slabs are about 24 Å thick, with 0.6 eV of smearing. The k-mesh is about 1.4 times as dense each way as our usual one. The method missed our check against 13 measured step energies: r²SCAN+rVV10 was within 20% on Cu, Ag, Pt and Pb, but far off on TiN(111) and Nb(110). Its dipoles were 28% and 76% under two measured ones."}, {"for": ["Cu", "Ir", "Ni", "Pt", "Rh"], "about": "Single points in VASP on PBEsol's structures, each stretched to the method's own bulk lattice, at 0 K and with no reconstruction. The slabs are about 18 Å thick, with 0.3 eV of smearing. The method missed our check against 13 measured step energies: r²SCAN+rVV10 was within 20% on Cu, Ag, Pt and Pb, but far off on TiN(111) and Nb(110). Its dipoles were 28% and 76% under two measured ones."}], "members": [{"member": "Al", "note": "The thinner slab moves PBEsol's dipole of -0.053 debye by 0.042, so the dipoles are only rough."}, {"member": "Cu", "PBEsol": 0.275, "RPBE": 0.257, "LDA": 0.263}, {"member": "Ir", "r²SCAN+rVV10": 0.382, "PBEsol": 0.366, "RPBE": 0.354, "LDA": 0.355}, {"member": "Ni", "r²SCAN+rVV10": 0.318, "RPBE": 0.293}, {"member": "Pt", "note": "In r²SCAN+rVV10, spin lowers the thinner slab by 10 meV for each period of step, so that method's values, which are without spin, aren't of its lowest state. The other methods weren't tried with spin.", "r²SCAN+rVV10": 0.302, "PBEsol": 0.286, "RPBE": 0.26, "LDA": 0.28}, {"member": "Rh", "note": "In r²SCAN+rVV10, spin lowers the thinner slab by 21 meV for each period of step, so that method's values, which are without spin, aren't of its lowest state. The other methods weren't tried with spin.", "r²SCAN+rVV10": 0.378, "PBEsol": 0.369, "RPBE": 0.346, "LDA": 0.359}]}]}